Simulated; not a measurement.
{"formula": "Ba19In9N9", "space_group": "C2/m", "property": "band gap", "method": {"name": "HSE06, without phonons or spin–orbit coupling", "program": "dft", "known_error": "In our tests HSE06 closed several narrow gaps, of up to 0.3 eV, and an optical one of 0.75 eV. A zero can also be false where the real crystal has a lower symmetry."}, "notes": ["The calculation keeps the crystal's symmetry, so it could miss a gap that needs orbitals or charges to order, or atoms to pair."], "caution": "The crystal's structure or ground state is in some doubt; see the notes after the results.", "structure": {"cell": {"a": 57.218, "b": 7.945, "c": 10.031, "beta": 97.13}, "sites": [["Ba", "4g", 0, 0.2301, 0], ["Ba", "4i", 0.0245, 0, 0.3697], ["Ba", "4i", 0.0595, 0, 0.8624], ["Ba", "4i", 0.1151, 0, 0.3198], ["Ba", "4i", 0.1419, 0, 0.6861], ["Ba", "4i", 0.1724, 0, 0.198], ["Ba", "4i", 0.212, 0, 0.6329], ["Ba", "4i", 0.2484, 0, -0.0002], ["Ba", "4i", 0.2865, 0, 0.3559], ["Ba", "8j", 0.0641, 0.2264, 0.1814], ["Ba", "8j", 0.082, 0.2417, 0.5723], ["Ba", "8j", 0.1184, 0.2251, 0.9542], ["Ba", "8j", 0.1909, 0.2386, 0.938], ["Ba", "8j", 0.232, 0.246, 0.32], ["In", "4i", 0.3332, 0, 0.7881], ["In", "4i", 0.3617, 0, 0.3568], ["In", "4i", 0.3815, 0, 0.6734], ["In", "4i", 0.4448, 0, 0.1418], ["In", "4i", 0.4766, 0, 0.6056], ["In", "8j", 0.0227, 0.3112, 0.66], ["In", "8j", 0.1627, 0.3008, 0.4559], ["N", "4i", 0.0294, 0, 0.104], ["N", "4i", 0.0724, 0, 0.3897], ["N", "4i", 0.0932, 0, 0.0813], ["N", "4i", 0.0983, 0, 0.7339], ["N", "4i", 0.1538, 0, 0.939], ["N", "4i", 0.2104, 0, 0.1083], ["N", "4i", 0.2465, 0, 0.4856], ["N", "8j", 0.2275, 0.245, 0.8045]], "relaxed_in": "r²SCAN+rVV10", "starting_structure": "a measured one from the Crystallography Open Database"}, "values": {"band_gap_eV": 0.0, "band_gap_with_spin_orbit_eV": null}, "ground_state": {"method": "r²SCAN+rVV10", "program": "dft", "energy_above_hull_meV_per_atom": 8, "band_gap_eV": 0.0, "magnetic_order": "none"}, "notes_on_the_results": {"notes": ["HSE06 with spin–orbit coupling wasn't run, since it would probably need more memory than a run is given here.", "The remaining notes are on the crystal's structure and ground state.", "Learned potentials relaxed some other structures of this formula and put them higher, and DFT didn't calculate them, so one may still be lower."]}, "run_times": {"this_property": ["HSE06 single point with band energies (74 atoms, 6 k-points, bands at 3 k-points): 3.0 min on 32 vCPUs (Intel Xeon)."]}}